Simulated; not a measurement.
{"material": "amorphous SiO₂/largely crystalline HfO₂ with an oxide layer of 75% B and 25% Ba", "family": "dipole layers between amorphous silica and largely crystalline hafnia", "design": {"dopant": "B", "codopant": "Ba", "share": 25}, "added_cations_1e14_per_cm2": {"B": 5.44, "Ba": 1.81}, "method": "Learned potentials made this structure. NEP89 quenched the two films, and PET-MAD relaxed them, and then, with every mass set to 25 u, melted the middle of the stack at 5000 K, held it at 3200 K for 4.5 ps, cooled it to 1400 K in 9 ps and then to 100 K, and relaxed it. r²SCAN at 500 eV (PAW, Γ point, dipole correction) then relaxed it for up to 12 steps, towards 0.12 eV/Å. Atoms tagged 0 stayed where the potentials put them, and those tagged 2 moved as one body. The undoped stacks' and crystalline oxides' values were calculated beforehand in the DFT code, with the same PAW files. A threshold shift is the vacuum step of a blank, which is the same stack with a layer of HfO₂, less this stack's.", "check_against_measurements": "This method missed its check: for six elements, differences between mean shifts were 0.32 V off, where 0.25 was allowed and predicting no change gives 0.44. That supports a large change's direction, and not its size. The other quantities are unchecked. No measured shift was compared for B. No measured shift was compared for Ba.", "limits": "There is no silicon channel, gate metal or fixed charge, and the layer was put at the interface by hand. The potentials have no explicit long-range electrostatics. PET-MAD's energies favour large dipoles more than r²SCAN's do, so it probably exaggerates differences between layers. The slab's free faces can set its gap. The melt's height is fixed by an assumed volume for each oxide, which the added thickness mostly repeats.", "note": "This is one small glass. Its step scatters from glass to glass by 0.6 to 1.2 V, depending on the layer, so only the mean of many is a prediction. A state's shares are as the DFT code divides it among the atoms, and another division would give other shares.", "zero_of_the_shifts": "The blank only adds HfO₂ to HfO₂, which should shift nothing, yet its vacuum step lies 0.26 ± 0.05 V from that of the stack with no layer, for an unknown cause. So the zero of these shifts is unsure by about that much, and those from the blank were mostly more negative than the measured ones.", "threshold_shift_of_all_cells_V": {"mean": -0.662, "standard_error": 0.083, "cells": 128, "mean_from_the_stack_with_no_layer": -0.397}, "r2SCAN": {"vacuum_step_hafnia_less_silica_eV": -1.553, "slab_gap_eV": 3.188, "highest_filled_state_shares": {"Si": 0.07, "O": 0.93, "Hf": 0.0, "B": 0.0, "Ba": 0.0}, "lowest_empty_state_shares": {"Si": 0.0, "O": 0.39, "Hf": 0.6, "B": 0.0, "Ba": 0.0}, "threshold_shift_V": 0.932, "largest_force_left_eV_per_angstrom": 0.094, "dopants": {"B": {"effective_coordination_number": 2.97, "oxygen_bond_angstrom": 1.369, "share_of_its_oxygens_on_Si": 0.39, "share_of_its_oxygens_on_Hf": 0.61}, "Ba": {"effective_coordination_number": 6.51, "oxygen_bond_angstrom": 2.741, "share_of_its_oxygens_on_Si": 0.5, "share_of_its_oxygens_on_Hf": 0.75}}, "Si_O_Si_bridges": 39, "oxygens_on_one_Si": 17, "O_O_bonds": 0}, "structure_from_the_learned_potentials": {"cell_angstrom": [10.5, 10.5, 29.0], "elements": "Si O O Si Si O O O O Si O O O Si O Si O Si O O O O Si O Si Si Si Si O O Si O O O Si Si Si Si O O O O Si O O O Si O O O O O O O O Si O O O O O O O O O Si O Si O Si O Si O O O Hf O O Hf O Hf Hf Hf O O Hf Hf O Hf O O O Hf O Hf O O O O O Hf Hf O O Hf O Hf O O O O O O Hf Hf O O Hf O O O O O Hf O Hf O O O Hf O Hf O O O Hf Hf O O Hf O O O O B O O B Ba O Ba O O B B O O O B O B O O", "tags": "0111101011101010110111000111001100110100100001010011111111011110001000012122112121212112222112111121222122111121111221221211222222122112121121211111111111111111111", "positions_angstrom": [[6.169, 8.598, 8.531], [1.472, 10.477, 11.139], [9.91, 3.11, 9.816], [10.45, 9.952, 10.848], [7.264, 3.363, 16.904], [3.147, 6.063, 6.772], [1.426, 7.097, 11.571], [7.966, 6.501, 6.029], [5.393, 8.11, 9.912], [6.081, 7.346, 15.942], [6.791, 4.207, 13.056], [3.481, 0.656, 8.192], [6.336, 8.559, 14.813], [1.668, 5.991, 7.462], [6.74, 6.012, 15.241], [1.436, 3.488, 6.163], [9.646, 8.516, 14.756], [2.003, 0.999, 12.313], [7.749, 8.847, 8.723], [1.853, 4.571, 12.31], [5.1, 1.233, 10.194], [6.346, 6.08, 11.247], [9.06, 3.06, 6.509], [9.16, 4.525, 7.153], [2.323, 1.757, 8.38], [9.386, 4.298, 10.754], [6.472, 4.492, 11.489], [0.714, 6.893, 10.131], [2.502, 4.258, 5.15], [5.231, 5.897, 5.372], [9.268, 8.43, 8.386], [9.694, 4.073, 12.363], [0.892, 1.212, 8.901], [1.892, 6.64, 8.942], [5.225, 7.231, 11.266], [0.663, 3.637, 13.029], [6.396, 6.218, 6.516], [8.99, 9.46, 13.61], [6.425, 4.864, 7.453], [9.197, 1.808, 7.542], [6.035, 2.728, 16.108], [5.918, 7.503, 7.372], [6.14, 3.351, 6.876], [2.119, 2.193, 6.827], [5.834, 2.175, 7.946], [3.036, 2.786, 9.499], [3.899, 4.96, 5.8], [5.417, 8.101, 12.636], [10.445, 3.09, 5.568], [4.702, 3.563, 6.127], [2.844, 6.327, 13.855], [3.353, 1.858, 11.967], [7.784, 4.168, 10.6], [0.216, 1.291, 15.5], [10.197, 5.647, 10.358], [4.132, 2.447, 10.68], [5.101, 3.692, 11.1], [9.429, 0.464, 10.055], [7.493, 2.953, 5.994], [3.837, 6.385, 11.461], [10.37, 8.42, 9.972], [10.08, 9.252, 7.394], [0.859, 2.118, 12.505], [9.209, 6.753, 8.36], [0.376, 6.528, 6.542], [5.028, 0.92, 8.61], [9.934, 9.617, 12.321], [9.854, 1.72, 9.025], [5.696, 10.062, 8.11], [9.309, 6.097, 6.912], [1.32, 4.409, 7.523], [2.477, 6.092, 12.295], [7.332, 10.198, 22.032], [0.213, 6.813, 19.104], [2.078, 2.462, 23.798], [5.582, 3.834, 22.322], [7.694, 2.282, 18.04], [1.265, 9.361, 17.632], [3.834, 6.417, 23.425], [2.488, 8.946, 20.26], [2.082, 3.832, 22.325], [3.849, 7.499, 19.664], [9.081, 9.084, 22.325], [4.166, 9.126, 18.272], [5.584, 5.272, 23.849], [7.451, 1.487, 19.793], [10.232, 10.352, 18.338], [7.33, 7.672, 21.841], [0.334, 6.419, 23.425], [0.329, 7.671, 21.841], [9.081, 7.713, 23.798], [5.431, 9.011, 20.309], [2.915, 8.624, 16.75], [5.583, 0.022, 23.848], [0.225, 2.908, 19.563], [2.361, 0.142, 13.632], [2.711, 6.823, 18.222], [8.885, 3.8, 20.134], [2.079, 7.712, 23.8], [7.327, 10.226, 18.945], [2.081, 9.083, 22.326], [7.333, 6.419, 23.424], [3.826, 7.671, 21.842], [6.831, 7.947, 17.281], [0.332, 1.169, 23.423], [0.332, 10.196, 22.035], [8.166, 4.9, 14.362], [6.938, 4.714, 17.742], [0.556, 1.692, 17.99], [2.791, 1.971, 15.121], [0.328, 2.42, 21.839], [2.233, 5.108, 15.881], [0.504, 3.783, 14.594], [7.115, 5.032, 19.634], [7.072, 8.26, 19.245], [9.082, 0.022, 23.848], [3.825, 2.42, 21.839], [3.684, 2.943, 19.388], [0.333, 4.948, 22.036], [2.082, 0.021, 23.849], [0.448, 4.18, 17.826], [5.579, 2.464, 23.794], [8.456, 3.666, 15.842], [3.841, 10.442, 19.816], [2.084, 5.271, 23.85], [3.832, 1.17, 23.423], [9.079, 2.464, 23.794], [3.832, 4.947, 22.035], [5.579, 7.713, 23.797], [9.082, 3.834, 22.323], [5.241, 1.368, 19.45], [7.332, 1.17, 23.421], [3.831, 10.196, 22.035], [8.395, 6.643, 19.564], [5.574, 3.854, 20.185], [5.581, 9.084, 22.324], [1.307, 2.83, 16.341], [7.327, 2.423, 21.838], [2.517, 1.321, 19.66], [0.908, 6.084, 17.404], [9.083, 5.272, 23.848], [9.302, 8.731, 19.658], [7.333, 4.949, 22.033], [5.731, 6.594, 19.553], [9.59, 7.362, 19.497], [1.995, 3.816, 20.195], [3.077, 3.123, 17.573], [9.595, 0.59, 15.57], [6.3, 0.211, 16.523], [9.385, 6.357, 13.926], [4.436, 4.027, 14.829], [4.501, 7.279, 16.155], [3.454, 10.232, 15.676], [2.85, 0.634, 14.832], [6.438, 8.522, 13.439], [1.736, 7.347, 15.683], [9.471, 1.134, 19.87], [8.776, 0.348, 14.431], [2.277, 6.231, 15.114], [9.099, 0.032, 16.742], [9.672, 7.165, 15.004], [9.845, 6.613, 16.237], [7.604, 8.958, 12.901]]}, "structure_after_r2SCAN": {"cell_angstrom": [10.5, 10.5, 29.0], "elements": "Si O O Si Si O O O O Si O O O Si O Si O Si O O O O Si O Si Si Si Si O O Si O O O Si Si Si Si O O O O Si O O O Si O O O O O O O O Si O O O O O O O O O Si O Si O Si O Si O O O Hf O O Hf O Hf Hf Hf O O Hf Hf O Hf O O O Hf O Hf O O O O O Hf Hf O O Hf O Hf O O O O O O Hf Hf O O Hf O O O O O Hf O Hf O O O Hf O Hf O O O Hf Hf O O Hf O O O O B O O B Ba O Ba O O B B O O O B O B O O", "tags": "0111101011101010110111000111001100110100100001010011111111011110001000012122112121212112222112111121222122111121111221221211222222122112121121211111111111111111111", "positions_angstrom": [[6.169, 8.598, 8.531], [1.405, 10.48, 11.12], [9.878, 3.124, 9.786], [10.395, 9.95, 10.812], [7.138, 3.472, 16.738], [3.147, 6.063, 6.772], [1.358, 7.161, 11.516], [7.966, 6.501, 6.029], [5.344, 8.12, 9.87], [5.953, 7.446, 15.77], [6.793, 4.234, 12.982], [3.481, 0.656, 8.192], [6.217, 8.692, 14.68], [1.668, 5.991, 7.462], [6.667, 6.136, 15.069], [1.436, 3.488, 6.163], [9.341, 8.644, 14.685], [1.918, 1.054, 12.253], [7.749, 8.847, 8.723], [1.764, 4.612, 12.2], [5.083, 1.251, 10.192], [6.278, 6.116, 11.239], [9.06, 3.06, 6.509], [9.16, 4.525, 7.153], [2.323, 1.757, 8.38], [9.317, 4.339, 10.66], [6.437, 4.525, 11.432], [0.672, 6.917, 10.076], [2.502, 4.258, 5.15], [5.231, 5.897, 5.372], [9.259, 8.437, 8.354], [9.59, 4.134, 12.271], [0.892, 1.212, 8.901], [1.892, 6.64, 8.942], [5.138, 7.243, 11.21], [0.562, 3.702, 12.916], [6.396, 6.218, 6.516], [8.8, 9.585, 13.482], [6.425, 4.864, 7.453], [9.197, 1.808, 7.542], [5.982, 2.814, 15.858], [5.918, 7.503, 7.372], [6.14, 3.351, 6.876], [2.119, 2.193, 6.827], [5.834, 2.175, 7.946], [3.031, 2.81, 9.461], [3.899, 4.96, 5.8], [5.265, 8.146, 12.557], [10.445, 3.09, 5.568], [4.702, 3.563, 6.127], [2.733, 6.383, 13.751], [3.284, 1.884, 11.912], [7.717, 4.233, 10.477], [0.107, 1.434, 15.308], [10.173, 5.664, 10.302], [4.108, 2.468, 10.656], [5.063, 3.721, 11.064], [9.391, 0.474, 10.024], [7.493, 2.953, 5.994], [3.758, 6.381, 11.365], [10.341, 8.442, 9.906], [10.057, 9.233, 7.337], [0.773, 2.18, 12.409], [9.209, 6.753, 8.36], [0.376, 6.528, 6.542], [5.028, 0.92, 8.61], [9.826, 9.584, 12.249], [9.854, 1.72, 9.025], [5.696, 10.062, 8.11], [9.309, 6.097, 6.912], [1.32, 4.409, 7.523], [2.397, 6.124, 12.199], [7.141, 10.353, 21.828], [0.036, 6.94, 18.941], [1.887, 2.617, 23.593], [5.391, 3.989, 22.118], [7.492, 2.411, 17.908], [1.077, 9.48, 17.398], [3.643, 6.572, 23.221], [2.292, 9.08, 20.059], [1.891, 3.987, 22.12], [3.674, 7.627, 19.476], [8.89, 9.239, 22.12], [3.975, 9.221, 18.088], [5.393, 5.427, 23.644], [7.268, 1.585, 19.639], [10.057, 10.485, 18.142], [7.139, 7.827, 21.636], [0.143, 6.574, 23.221], [0.138, 7.826, 21.636], [8.89, 7.868, 23.594], [5.241, 9.155, 20.109], [2.746, 8.731, 16.561], [5.392, 0.177, 23.643], [0.056, 3.026, 19.385], [2.253, 0.212, 13.584], [2.536, 6.96, 18.022], [8.709, 3.938, 19.937], [1.888, 7.867, 23.596], [7.155, 10.34, 18.758], [1.89, 9.238, 22.122], [7.142, 6.574, 23.22], [3.635, 7.826, 21.637], [6.662, 8.046, 17.129], [0.141, 1.324, 23.218], [0.141, 10.352, 21.83], [8.158, 4.986, 14.253], [6.715, 4.822, 17.542], [0.404, 1.804, 17.815], [2.682, 2.127, 14.968], [0.137, 2.575, 21.634], [2.075, 5.206, 15.768], [0.346, 3.926, 14.466], [6.936, 5.153, 19.424], [6.895, 8.384, 19.088], [8.891, 0.177, 23.644], [3.634, 2.575, 21.634], [3.525, 3.074, 19.238], [0.142, 5.103, 21.831], [1.891, 0.176, 23.644], [0.298, 4.295, 17.669], [5.388, 2.619, 23.589], [8.399, 3.798, 15.778], [3.633, 10.571, 19.615], [1.894, 5.426, 23.645], [3.641, 1.325, 23.219], [8.888, 2.619, 23.59], [3.641, 5.102, 21.83], [5.388, 7.868, 23.592], [8.891, 3.989, 22.118], [5.052, 1.485, 19.291], [7.142, 1.325, 23.217], [3.64, 10.351, 21.83], [8.219, 6.757, 19.379], [5.386, 3.994, 19.992], [5.39, 9.239, 22.119], [1.18, 2.956, 16.2], [7.136, 2.578, 21.633], [2.321, 1.464, 19.503], [0.726, 6.203, 17.254], [8.892, 5.427, 23.644], [9.114, 8.854, 19.479], [7.142, 5.104, 21.828], [5.551, 6.722, 19.382], [9.408, 7.486, 19.324], [1.827, 3.967, 20.001], [2.96, 3.236, 17.413], [9.464, 0.765, 15.372], [6.121, 0.326, 16.375], [9.301, 6.498, 13.762], [4.354, 4.235, 14.795], [4.361, 7.372, 15.945], [3.352, 10.413, 15.627], [2.746, 0.779, 14.749], [6.284, 8.649, 13.308], [1.554, 7.441, 15.503], [9.291, 1.255, 19.682], [8.664, 0.522, 14.224], [2.118, 6.314, 14.985], [8.938, 0.244, 16.55], [9.483, 7.295, 14.868], [9.644, 6.708, 16.094], [7.406, 9.156, 12.737]]}, "run_times": ["melt and quench of 2 cells with the learned potential PET-MAD, 64 runs (163 atoms): 2,264 to 5,945 s each on 4 vCPUs (AMD EPYC, Intel Xeon).", "r²SCAN relaxation, 128 runs (163 atoms): 100 to 1,123 s each on 16 vCPUs (AMD EPYC, Intel Xeon).", "HSE06 single point, 4 runs (163 atoms): 363 to 443 s each on 16 vCPUs (AMD EPYC)."]}